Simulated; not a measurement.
{"formula": "Ca3Al2Si3O12", "space_group": "Ia-3d", "property": "point defect", "of": {"defect": "O vacancy"}, "method": {"name": "DD-RSH-CAM supercell at one k-point, with the atoms held where r²SCAN left them after a search in PBEsol, and corrected for its size", "program": "VASP 6.6.1, with our DFT code for the band gap and the permittivities, and pydefect 0.10.1 for the correction", "known_error": "Seven anion vacancies' levels were 0.2 eV from measured ones on average."}, "notes": ["Only the nearest neighbours are listed, so longer bonds may be left out.", "In our tests on nine oxides of Zn, Cd or main-group metals, DD-RSH-CAM's gap was always wider than the measured one, by 0.7 eV on average. So this gap may be too wide, and levels may lie nearer one edge or both than is given.", "The remaining notes are on the crystal's structure and ground state.", "The gap in r²SCAN is typically 20 to 30% too narrow, by our tests."], "caution": "Some of these results are doubtful; see the notes after them.", "values": {"host_band_gap_eV": 9.18, "stable_charges": [2, 0, -1, -2], "further_charges_may_be_stable": true, "transition_levels": [{"charges": "+2/0", "above_valence_band_eV": 5.06, "below_conduction_band_eV": 4.12}, {"charges": "0/-1", "above_valence_band_eV": 8.37, "below_conduction_band_eV": 0.81}, {"charges": "-1/-2", "above_valence_band_eV": 9.08, "below_conduction_band_eV": 0.1}]}, "structure": {"cell": {"a": 11.846}, "sites": [["Ca", "24c", 0.125, 0, 0.25], ["Al", "16a", 0, 0, 0], ["Si", "24d", 0.375, 0, 0.25], ["O", "96h", 0.0383, 0.0451, 0.6512]], "relaxed_in": "r²SCAN", "starting_structure": "a measured one from the Crystallography Open Database"}, "ground_state": {"method": "r²SCAN", "program": "our DFT code", "energy_above_hull_meV_per_atom": 0, "magnetic_order": "none"}, "notes_on_the_results": {"notes": ["Charges from +2 to −2 were calculated, in a supercell of 80 atoms whose images lie 10.3 Å apart. There, at one mean-value k-point, away from Γ, VASP relaxed 14 defect structures with PBEsol, and then, with r²SCAN, the best at each charge that the defect held. A relaxation stops, often at its first step in the second functional, once it is predicted to gain under 4 meV more in the first or 8 meV in the second, and that gain is counted. One that runs out of steps may have up to 50 meV left. The size correction (after Kumagai and Oba) uses a static permittivity of 8.6.", "VASP then ran DD-RSH-CAM on five of the defect's structures and on the perfect cell, with the atoms held. Those are the states that were stable in r²SCAN or might become so, and the hybrid hasn't tested any other charge. The valence-band top is the perfect cell's highest level, moved by r²SCAN's step from its k-point to the true top, and the gap of 9.2 eV is DD-RSH-CAM's by our DFT code. DD-RSH-CAM's share of exact exchange falls from 100% at short range to 33% at long range, which is the inverse of the crystal's electronic permittivity, and is half way between at 0.3 Å.", "As the Fermi level rises through the gap, the defect's charge goes from +2 to 0, then −1, then −2. (+2/0) lies 5.06 eV above the valence-band top and 4.12 eV below the conduction-band bottom. It takes more than one electron at once, but there the charge +1 lies 0.04 eV higher, so near that a negative U isn't shown. (0/−1) lies 8.37 eV above the valence-band top and 0.81 eV below the conduction-band bottom. (−1/−2) lies 9.08 eV above the valence-band top and 0.10 eV below the conduction-band bottom.", "Counting from the valence-band top, the study from r²SCAN's energies, in HSE06's gap of 7.1 eV, has (+2/+1) at 3.32 eV; (+1/0) at 3.58 eV; (0/−1) at 6.80 eV. That puts (+2/+1) 3.74 eV, (+1/0) 3.49 eV and (0/−1) 0.26 eV below HSE06's conduction-band bottom.", "At a charge of +2, one Si atom nearby moves 1.0 Å away from the site, and then has 4 O at 1.60 to 1.82 Å. At a charge of 0, its nearest Si (at first 1.65 Å away) moves about 0.1 Å inwards, and its nearest Al (at first 1.92 Å away) moves about 0.1 Å outwards. At a charge of −1, with one unpaired electron and 62% of the atoms' spin on one Al, two Ca and one Si, its nearest Si (at first 1.65 Å away) moves about 0.05 Å inwards, and its nearest Al (at first 1.92 Å away) moves about 0.05 Å outwards. At a charge of −2, its nearest Si (at first 1.65 Å away) moves about 0.05 Å inwards, and its nearest Al (at first 1.92 Å away) moves by under 0.05 Å on average.", "At a charge of +1, DD-RSH-CAM leaves a force of 0.9 eV/Å, net of any in the perfect cell, on an atom of a localised state that misses being stable by 0.04 eV, so that state might gain up to some tenths of an eV by relaxing.", "That near the conduction-band bottom, and at so high a charge, (−1/−2) may not lie in the gap at all, given the error of the correction for the cell's size."]}, "run_times": {"this_property": ["Our DFT code, r²SCAN DFPT permittivity and Born charges with their ground state (80 atoms, 3×3×3 k-mesh, further k-points of its own for the field's response): 54 s on 16 vCPUs (AMD EPYC).", "Our DFT code, RPA@r²SCAN dielectric matrix at one q-point with its ground state (80 atoms, 1 k-point, 3,468 empty bands, 100 eV screening cutoff): 5.2 min on 16 vCPUs (Intel Xeon).", "Our DFT code, DD-RSH-CAM single point (80 atoms, 2×2×2 k-mesh): 4.4 min on 16 vCPUs (AMD EPYC).", "Our DFT code, r²SCAN single point (80 atoms, 3×3×3 k-mesh): 8 s on 16 vCPUs (AMD EPYC).", "Our DFT code, HSE06 single point (80 atoms, 2×2×2 k-mesh): 2.9 min on 16 vCPUs (AMD EPYC).", "Our DFT code, r²SCAN single point with band energies (80 atoms, 3×3×3 k-mesh, bands at 4 k-points): 12 s on 16 vCPUs (AMD EPYC).", "Our DFT code, r²SCAN DFPT Γ-point phonons, permittivity and Born charges with their ground state (80 atoms, 3×3×3 k-mesh, further k-points of its own for the field's response): 9.0 min on 16 vCPUs (Intel Xeon).", "pydefect, finite-size charge corrections, 18 runs: 2 to 4 s each on 4 vCPUs, summing to 45 s.", "Its runs, timed or not, include those on the perfect crystal, and the semilocal search for the defect's structures."]}}